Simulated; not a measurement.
{"formula": "ThFe5", "space_group": "P6/mmm", "property": "Bader charges", "method": {"name": "r²SCAN, with Bader's analysis of the density", "program": "our DFT code", "known_error": "In our tests on over 100 crystals, our DFT code's and VASP's mean charges of an element differed by 0.01 e in the median, and by about 0.3 e at most, in perchlorates, where our DFT code's match a calculation with all the electrons."}, "notes": ["Sites are numbered by element in the order of the structure's list, and are given only where an element's atoms differ by 0.05 e or more.", "A Bader charge is not an oxidation state: in a salt it's usually smaller, and in an alloy it also counts how the atoms share the space.", "Our own script averages the atoms' charges, and gives any maximum of the density on a bond between two like atoms of a non-metal or metalloid to those atoms.", "Electrons between the atoms, as in an electride, count as an atom's unless the density has a maximum there.", "The values leave out spin–orbit coupling.", "The remaining notes are on the crystal's structure and ground state.", "r²SCAN puts the magnetic metals Cr, Fe and Co too low in energy beside many of their compounds, so one that has been made can seem unstable, most of all where that element is among its competing phases.", "r²SCAN can give a metal moments that are too large, or that the real one lacks, and can choose the wrong order."], "structure": {"cell": {"a": 5.097, "c": 4.07}, "sites": [["Th", "1a", 0, 0, 0], ["Fe", "2c", "1/3", "2/3", 0], ["Fe", "3g", 0.5, 0, 0.5]], "relaxed_in": "r²SCAN", "starting_structure": "a measured one from the Crystallography Open Database"}, "values": {"mean_charges_e": {"Th": 1.51, "Fe": -0.3}, "charges_of_unlike_sites_e": {"Fe1": -0.35, "Fe2": -0.27}, "mean_basin_volumes_Å3": {"Th": 21.6, "Fe": 14.0}}, "ground_state": {"method": "r²SCAN", "program": "our DFT code", "energy_above_hull_meV_per_atom": 17, "magnetic_order": "ferromagnetic"}, "run_times": {"this_property": ["Our DFT code, r²SCAN single point with Bader charges (6 atoms, 1,200 k-points, spin-polarised): 59 s on 4 vCPUs (AMD EPYC)."]}}